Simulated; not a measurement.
{"film": "amorphous In–Ga oxide (In:Ga = 2:1)", "defect": "one H in an oxygen vacancy", "method": "Plane-wave PAW DFT in VASP 6.6.1, with the potentials In_d, Ga_d_GW, Zn, O and H, at 450 eV, in a periodic amorphous cell of about 72 metal atoms, made self-consistent at the one k-point (¼, ¼, ¼). Each run begins with a rough one in PBEsol, which in a charged cell gives a BRMIX warning, as it starts from neutral atoms. Every run is a single point at a structure that r²SCAN relaxed in our DFT code, in a cell that a learned potential had quenched. A defect's structure is a minimum from a search about one site. It needn't be the lowest there, nor its charge the stable one. The cell has one defect for about 100 O, and a uniform background cancels any charge. Its O are matched to the perfect film's by the least movement, which also names any vacant site, and a distance from the defect is from the nearest of that site and its H. r²SCAN and LAK are meta-GGAs, and HSE06 is a screened hybrid. A quadrupole coupling, as NMR sees it, is C_Q = eQV_zz/h, where V_zz is the largest principal value in size of the electric field gradient at the nucleus, with the atoms at rest and no spin. η is that tensor's asymmetry, from 0 to 1, and near 1 the sign of C_Q means little. Q is 2.85783 for ²H, −25.58 for ¹⁷O, 772 for ¹¹⁵In, 107 for ⁷¹Ga and 122 for ⁶⁷Zn, in mb (Pyykkö, Mol. Phys. 116, 1328, 2018), the last good to 8%. The cores are frozen, so their polarisation is left out. The atoms described are any H, any hydroxyl's O, the nearest metal to any H on metal and, where electrons are trapped, the nearby metal or pair of metals whose spheres gain most s electrons in r²SCAN. Beside an H, those must also match the metals that hold the electrons in our DFT code. If that leaves no O or no metal, the most changed one is added, which is that within 4 Å whose 1s level the defect moves most, up or down. In, Ga and Zn count as bonded to O within 2.65, 2.35 and 2.5 Å, and to H within 2.45, 2.2 and 2.25, and H to O within 1.3.", "film's_making": "The film is modelled by 8 cubic, periodic and stoichiometric cells of 180 atoms, with no surface and no hydrogen of their own. A learned potential cooled each from a melt, at 10 K/ps from 1,900 to 700 K, at no pressure. r²SCAN relaxed the cells to zero pressure, though a cube keeps a shear stress of about 1 GPa, and aged them: it put a vacancy (neutral, and +2) or a proton at each O, or a hydride beside each metal atom, relaxed, undid that and relaxed again, and kept any form that was over 0.04 eV lower with no O–O or metal–metal bond. A wider search can still find lower ones. A sputtered or ALD film isn't made so, and its structure may differ.", "known_errors": "Against PySCF's r²SCAN with all electrons in 11 small molecules, the gradients at In, Ga and Zn were on average 10 to 12% too small with the usual potentials, and 2 to 4% with semicore ones, which free the next s and p shells. With either they were about 4% too small at O, and 3% too large at H. In four cells of amorphous InGaZnO₄, semicore potentials raised In's by 10%, Ga's by 9% and Zn's by 4%. No value here is corrected for that. In five defects' cells with the usual potentials, a cutoff of 600 eV or four k-points moved an element's in r²SCAN by under 1% on average. No larger cell was tried, and no second code has repeated a film.", "lab_check": "Against seven measured couplings of Zn, Ga and O in crystalline oxides and hydroxides, r²SCAN's median miss was 20%, which misses our bar of 15%, LAK's 20% and HSE06's 18%. r²SCAN's were 20 to 26% too small at three Ga, 43% at the one Zn, and up to 17% too large at three O. With semicore potentials, which we tried afterwards, its median miss was 18%. We found none at In or H, or in a film.", "series": "Quadrupole couplings: single H atoms in oxygen vacancies in amorphous In–Ga oxide (In:Ga = 2:1)", "cell": {"name": "cell 1, site 134, from a later search", "atoms_with_no_defect": "In48 Ga24 O108", "side_Å": 13.25, "film's_density_g/cm³": 6.44}, "charge": "−1", "hydrogen_is": "H on metal", "metals_about_the_vacant_site_in_the_perfect_film": "In3Ga", "atoms_within_4_Å_of_the_defect_or_described_below,_by_their_numbers_in_this_cell,_xyz_in_Å": "the vacant site: -0.08 1.66 -0.52; H 179: 0.00 0.00 0.00; Ga 64: -0.49 -1.59 0.15; In 47: 0.95 2.01 -2.06; O 143: 0.77 2.58 1.04; Ga 65: -1.12 2.68 0.95; In 0: 1.67 0.62 1.05; In 44: -1.74 1.09 -1.75; O 169: -2.14 -0.80 -0.61; O 120: 1.17 -1.60 1.33; O 81: -2.59 1.74 0.17; O 130: 2.47 1.06 -0.85; O 144: 0.35 0.41 2.70; O 89: 0.59 -2.52 -1.16; O 85: 0.14 0.10 -2.92; O 132: -1.05 4.42 0.20; In 12: 2.01 4.03 0.25; Ga 68: 0.96 -1.51 -2.74; O 92: 1.82 4.07 -1.80; O 117: -2.37 3.13 -2.58; O 146: -1.45 -2.95 1.03; Ga 51: -3.40 -0.09 0.69; Ga 55: -1.82 4.51 -1.47; Ga 63: 0.78 -1.29 3.20; O 109: -1.64 2.71 2.67; O 174: 0.24 2.67 -4.12; In 22: 2.32 -3.06 0.24", "about_this_form": ["This form is a minimum in r²SCAN, but not in HSE06. Relaxing it in HSE06 in our DFT code led to another structure, with a move of 0.6 Å and a formation energy about 0.1 eV lower. All values here, HSE06's included, are at r²SCAN's structure.", "A wider search in r²SCAN has since found a lower form at this site and charge.", "In r²SCAN this form's highest filled level lies over the conduction edge or within 0.3 eV of it, so in a larger cell the band may take its electrons.", "Its H is bonded as at charge +1, and metals nearby trap the two further electrons. Except in Ga-rich films with no In, such forms nearly always lie over their site's form at +1 in HSE06, even with the Fermi level at the conduction edge."], "nuclei": [{"nucleus": "²H of atom 179", "is": "an H on metal", "neighbours_(and_how_many_O_each_metal_has)": "Ga at 1.67 Å (4 O), In at 2.07 Å (5 O); nearest O at 2.36 and 2.39 Å", "C_Q_MHz": {"r²SCAN": 0.051, "LAK": 0.054, "HSE06": 0.053}, "η": {"r²SCAN": 0.54, "LAK": 0.54, "HSE06": 0.51}}, {"nucleus": "¹⁷O of atom 143", "is": "the most changed O within 4 Å", "neighbours_(and_how_many_O_each_metal_has)": "Ga at 1.90 Å (4 O), In at 2.06 Å (4 O), In at 2.16 Å (5 O)", "from_the_defect_Å": 2.0, "in_the_perfect_film": "In at 2.04 Å (4 O), Ga at 2.04 Å (5 O), In at 2.16 Å (6 O)", "moved_from_there_Å": 0.62, "in_the_perfect_film_in_r²SCAN": {"C_Q_MHz": 3.86, "η": 0.86}, "C_Q_MHz": {"r²SCAN": -5.02, "LAK": -4.84, "HSE06": -5.22}, "η": {"r²SCAN": 0.9, "LAK": 0.85, "HSE06": 0.96}}, {"nucleus": "⁷¹Ga of atom 64", "is": "the nearest metal to an H on metal", "neighbours": "O at 1.88, 1.94, 1.98 and 2.04 Å; H at 1.67 Å; nearest metal In at 3.17 Å", "from_the_defect_Å": 1.67, "in_the_perfect_film": "O at 1.81, 1.83, 1.88 and 1.91 Å; nearest metal In at 3.06 Å", "moved_from_there_Å": 0.31, "in_the_perfect_film_in_r²SCAN": {"C_Q_MHz": 19.8, "η": 0.58}, "C_Q_MHz": {"r²SCAN": 22.2, "LAK": 22.2, "HSE06": 22.7}, "η": {"r²SCAN": 0.89, "LAK": 0.91, "HSE06": 0.9}}, {"nucleus": "¹¹⁵In of atom 47", "is": "a metal with a share of the trapped electrons", "neighbours": "O at 2.16, 2.25, 2.25 and 2.27 Å; nearest metal In at 2.86 Å", "from_the_defect_Å": 1.89, "in_the_perfect_film": "O at 2.10, 2.19, 2.19, 2.20, 2.20 and 2.47 Å; nearest metal Ga at 3.09 Å", "moved_from_there_Å": 0.38, "s_electrons_gained_in_r²SCAN": 0.16, "in_the_perfect_film_in_r²SCAN": {"C_Q_MHz": 205, "η": 0.73}, "C_Q_MHz": {"r²SCAN": 147, "LAK": 132, "HSE06": 140}, "η": {"r²SCAN": 0.59, "LAK": 0.77, "HSE06": 0.72}}, {"nucleus": "¹¹⁵In of atom 44", "is": "a metal with a share of the trapped electrons", "neighbours": "O at 2.07, 2.19, 2.25, 2.29 and 2.43 Å; nearest metal In at 2.86 Å", "from_the_defect_Å": 2.15, "in_the_perfect_film": "O at 2.06, 2.14, 2.17, 2.18, 2.19 and 2.37 Å; nearest metal Ga at 3.05 Å", "moved_from_there_Å": 0.14, "s_electrons_gained_in_r²SCAN": 0.08, "in_the_perfect_film_in_r²SCAN": {"C_Q_MHz": -242, "η": 0.76}, "C_Q_MHz": {"r²SCAN": -229, "LAK": -233, "HSE06": -243}, "η": {"r²SCAN": 0.77, "LAK": 0.74, "HSE06": 0.73}}], "other_atoms_within_4_Å": {"columns": "the atom (and its neighbours), its distance from the defect in Å, C_Q in MHz in the perfect film in r²SCAN, the same here in r²SCAN, LAK and HSE06, and η here in r²SCAN", "rows": ["Ga 65 (4 O, was 5 O) 2.07 -24.9 19.7 19.8 20.5 0.49", "In 0 (5 O and 1 H, was 6 O) 2.07 -263 -203 -202 -217 0.07", "O 169 (In2Ga2, was InGa2) 2.36 -3.85 1.97 2.01 1.94 0.76", "O 120 (In2Ga2) 2.39 -2.07 1.85 1.70 1.92 0.42", "O 81 (In2Ga2) 2.60 -2.20 -3.49 -3.38 -3.55 0.25", "O 130 (In3) 2.64 4.34 4.30 3.94 4.59 0.43", "O 144 (In2Ga) 2.75 4.06 4.16 3.77 4.42 0.43", "O 89 (In2Ga2) 2.84 2.35 2.36 2.28 2.38 0.08", "O 85 (In3Ga) 2.87 -3.46 -3.23 -3.09 -3.38 0.83", "O 132 (InGa2) 3.01 5.87 6.25 5.93 6.43 0.53", "In 12 (4 O) 3.25 105 110 109 118 0.83", "Ga 68 (4 O) 3.27 15.3 15.5 15.5 16.1 0.44", "O 92 (In3Ga, was In2Ga) 3.33 4.55 3.61 3.47 3.84 0.59", "O 117 (In3Ga, was In2Ga) 3.42 4.00 2.95 2.78 3.00 0.50", "O 146 (In2Ga2) 3.44 4.22 4.99 4.80 5.12 0.47", "Ga 51 (5 O) 3.47 13.1 -14.3 -14.4 -15.0 0.60", "Ga 55 (4 O) 3.48 19.2 14.8 14.9 15.4 0.81", "Ga 63 (5 O) 3.54 24.3 15.4 15.7 16.0 0.43", "O 109 (In2Ga) 3.71 5.37 5.24 4.83 5.49 0.39", "O 174 (In3Ga) 3.75 2.81 2.36 2.22 2.37 0.53", "In 22 (6 O) 3.84 224 245 244 257 0.47"]}, "run_times": ["r²SCAN ground state, with core levels and field gradients, in VASP, 2 runs (180 atoms): 744 to 1,201 s each on 16 vCPUs (AMD EPYC, Intel Xeon).", "LAK ground state, with core levels and field gradients, in VASP (180 atoms): 748 s on 16 vCPUs (Intel Xeon).", "HSE06 ground state, with core levels and field gradients, in VASP (180 atoms): 2,933 s on 16 vCPUs (AMD EPYC)."]}